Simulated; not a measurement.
{"formula": "Rh2InGa", "space_group": "P4/mmm", "property": "orbital make-up of the electronic states", "method": {"name": "r²SCAN, with Löwdin's projections of the states", "program": "our DFT code", "known_error": "In our tests on 61 crystals, our DFT code and VASP agreed within 0.05 eV on a centre and 1 point on a share nine times in ten, but another choice of orbitals often changes a share by 10 to 60% of itself, and typically moves a centre by 0.1 eV, or by 0.3 for an early metal's d and 0.7 for a metal's p."}, "notes": ["Our DFT code projects the states on free atoms' orbitals, made orthogonal by Löwdin's method, and our own script averages over energy, so counts and shares are approximate.", "A shell's centre is the mean energy of the middle 80% of its filled states, over all its element's atoms, and its marks are the means around their 10% and 90% points. Its count includes its share of the bonds, so a formally empty shell has one too.", "Energies are from the Fermi level, and states are counted down to −12 eV, or −17 for In 5s, In 5p, Ga 4s and Ga 4p. A shell may have gaps between its marks, so its centre is a mean and needn't be a level. Weight in a distant band can pull a mark far out, and the centre too.", "Densities of states are of both spins, and are converged to about 5%, except beside narrow peaks and in dips. Those at the Fermi level are averaged over about 0.1 eV, so beside a steep edge they take in its tail.", "The rest of the states lies in shells that aren't named, such as most elements' outer s, or in no orbital, as between the atoms. Most metals' empty p shells aren't projected on, so their neighbours' counts and shares take in part of that weight.", "These states are calculated without spin–orbit coupling, which would split In 5p."], "caution": "The crystal's structure or ground state is in some doubt; see the notes after the results.", "values": {"filled_shells": {"Rh 4d": {"electrons_per_atom": 8.5, "centre_eV": -2.71, "lower_mark_eV": -4.9, "upper_mark_eV": -1.3}, "In 5s": {"electrons_per_atom": 0.9, "centre_eV": -7.35, "lower_mark_eV": -9.7, "upper_mark_eV": -4.8}, "In 5p": {"electrons_per_atom": 2.0, "centre_eV": -4.55, "lower_mark_eV": -8.5, "upper_mark_eV": -1.6}, "Ga 4s": {"electrons_per_atom": 1.0, "centre_eV": -7.68, "lower_mark_eV": -9.8, "upper_mark_eV": -4.8}, "Ga 4p": {"electrons_per_atom": 2.0, "centre_eV": -4.34, "lower_mark_eV": -8.0, "upper_mark_eV": -1.6}}, "states_at_the_fermi_level_per_eV_per_atom": 0.33, "mean_states_per_eV_per_atom_in_ranges_from_the_fermi_level": {"−1.5 to 0 eV": 0.47, "−0.3 to 0 eV": 0.38, "0 to 0.3 eV": 0.29, "0 to 1.5 eV": 0.42}, "shares_at_the_fermi_level_percent": {"Rh 4d": 66, "Ga 4p": 12, "In 5p": 12, "Ga 4s": 4, "In 5s": 1, "the rest": 6}, "states_at_the_fermi_level_per_eV_per_atom_of_its_element": {"Rh 4d": 0.44, "In 5s": 0.009, "In 5p": 0.15, "Ga 4s": 0.049, "Ga 4p": 0.16}}, "structure": {"cell": {"a": 4.309, "c": 3.246}, "sites": [["Rh", "2e", 0, 0.5, 0.5], ["In", "1a", 0, 0, 0], ["Ga", "1c", 0.5, 0.5, 0]], "relaxed_in": "r²SCAN", "starting_structure": "a calculated one from the Alexandria database"}, "ground_state": {"method": "r²SCAN", "program": "our DFT code", "energy_above_hull_meV_per_atom": 69, "magnetic_order": "none"}, "notes_on_the_results": {"notes": ["Within 1.5 eV of the Fermi level the density of states, per eV and atom and averaged over about 0.1 eV, is highest (1.48) at the lower end of that range. Within 1.5 eV of the Fermi level it is lowest (0.23) at −0.45 eV.", "The remaining notes are on the crystal's structure and ground state.", "Another structure of this formula, one from Alexandria in space group P4/mmm too but with its atoms arranged differently, lies 60 meV per atom below the crystal."]}, "run_times": {"this_property": ["Our DFT code, r²SCAN single point with density of states (4 atoms, 704 k-points, 4,500-point k-mesh for the density of states): 26 s on 4 vCPUs (Intel Xeon)."]}}